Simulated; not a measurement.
{"formula": "Mg2ScMoO6", "space_group": "P1", "property": "electric field gradients and quadrupole couplings", "method": {"name": "r²SCAN+U (U = 2.7 eV on Mo)", "program": "dft", "known_error": "In our tests on 74 crystals, none a known magnet or with a U, 83 quadrupole couplings lay typically 10% from the measured ones, but small ones can be far off, and in four salts with nearly degenerate d orbitals Fe's Mössbauer splittings were mostly 1.6 to 3 times too large."}, "notes": ["The gradients are for atoms at rest. Vzz is the tensor's principal value of largest size. A coupling is the size of eQVzz/h, for the isotope's tabulated quadrupole moment Q (Stone, IAEA, INDC(NDS)-0833, 2021). A site's number counts its element's sites in the structure's order.", "The gradients are those of the magnetic state, whose order, uneven filling of the orbitals or slight distortion can give a site a gradient or an asymmetry that the structure's symmetry forbids. Where it makes a site's atoms differ, the largest is given. An NQR line leaves out the hyperfine field of that order, which would split it.", "The remaining notes are on the crystal's structure and ground state.", "The gap in r²SCAN+U may be too narrow, but a U on Mo or W can also open a gap in a crystal that is really a metal.", "r²SCAN+U can choose the wrong magnetic order, or give one to a crystal that really has none.", "A U can give moments to a compound with one d electron that really has none, as it does the metal SrVO₃, and VO₂, whose ions really pair."], "caution": "Some of these results are doubtful; see the notes after them.", "values": {"sites": {"Mg1": {"Vzz_1e21_V_per_m2": 1.0, "asymmetry": 0.22, "isotope": "25Mg", "quadrupole_coupling_size_MHz": 4.82, "highest_NQR_line_MHz": 1.43}, "Mg2": {"Vzz_1e21_V_per_m2": -0.69, "asymmetry": 0.76, "isotope": "25Mg", "quadrupole_coupling_size_MHz": 3.34, "highest_NQR_line_MHz": 0.919}, "Sc": {"Vzz_1e21_V_per_m2": 2.73, "asymmetry": 0.32, "Vzz_axis": "at 76° to its shortest bond (to O)", "isotope": "45Sc", "quadrupole_coupling_size_MHz": 14.5, "highest_NQR_line_MHz": 3.08}, "Mo": {"Vzz_1e21_V_per_m2": 10.7, "asymmetry": 0.1, "isotope": "95Mo", "quadrupole_coupling_size_MHz": 5.68, "highest_NQR_line_MHz": 1.7}, "O1": {"Vzz_1e21_V_per_m2": 2.68, "asymmetry": 0.68, "isotope": "17O", "quadrupole_coupling_size_MHz": 1.66, "highest_NQR_line_MHz": 0.462}, "O2": {"Vzz_1e21_V_per_m2": -4.45, "asymmetry": 0.8, "isotope": "17O", "quadrupole_coupling_size_MHz": 2.75, "highest_NQR_line_MHz": 0.752}, "O3": {"Vzz_1e21_V_per_m2": 3.89, "asymmetry": 0.25, "isotope": "17O", "quadrupole_coupling_size_MHz": 2.41, "highest_NQR_line_MHz": 0.714}, "O4": {"Vzz_1e21_V_per_m2": -1.84, "asymmetry": 0.6, "isotope": "17O", "quadrupole_coupling_size_MHz": 1.14, "highest_NQR_line_MHz": 0.322}, "O5": {"Vzz_1e21_V_per_m2": 3.63, "asymmetry": 0.97, "isotope": "17O", "quadrupole_coupling_size_MHz": 2.24, "highest_NQR_line_MHz": 0.596}, "O6": {"Vzz_1e21_V_per_m2": 3.79, "asymmetry": 0.93, "isotope": "17O", "quadrupole_coupling_size_MHz": 2.35, "highest_NQR_line_MHz": 0.628}}}, "structure": {"cell": {"a": 5.16, "b": 5.182, "c": 5.53, "alpha": 62.11, "beta": 62.74, "gamma": 60.69}, "sites": [["Mg", "1a", 0, 0, 0], ["Mg", "1a", 0.4944, 0.5126, 0.5021], ["Sc", "1a", 0.7894, 0.7923, 0.6393], ["Mo", "1a", 0.2901, 0.306, 0.1204], ["O", "1a", 0.0919, 0.3983, 0.8323], ["O", "1a", 0.1786, 0.9259, 0.3203], ["O", "1a", 0.3876, 0.6948, 0.8248], ["O", "1a", 0.5521, 0.2087, 0.3146], ["O", "1a", 0.6764, 0.0984, 0.8289], ["O", "1a", 0.9053, 0.584, 0.3127]], "relaxed_in": "r²SCAN+U (U = 2.7 eV on Mo)", "starting_structure": "a calculated one from the Alexandria database"}, "ground_state": {"method": "r²SCAN+U", "program": "dft", "energy_above_hull_meV_per_atom": 50, "magnetic_order": "antiferromagnetic"}, "notes_on_the_results": {"notes": ["Where the asymmetry is near 1, Vzz's sign and axis say little.", "The remaining notes are on the crystal's structure and ground state.", "The electrons with a U may settle in several states, and this is the lowest that a search found in this cell."]}, "run_times": {"this_property": ["r²SCAN+U single point with electric field gradients (20 atoms, 196 k-points, spin-polarised): 84 s on 16 vCPUs (AMD EPYC)."]}}